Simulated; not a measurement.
{"formula": "Pb2SeI2", "space_group": "R-3m", "property": "one free layer's structure and bands, and the energy to peel it off the crystal", "method": {"name": "r²SCAN+rVV10, with HSE06 for the gap that is marked so", "program": "dft", "known_error": "In our tests its exfoliation energies lay within the wide scatter of measurements for three crystals and 35% under the one measurement for a fourth, the gaps of 11 monolayers were on average a fifth narrower than tunnelling spectra give on a substrate (which itself narrows them), and the ionisation energies of three dichalcogenides were within 0.15 eV of the usual values on a substrate, so that with the narrow gaps their affinities came out 0.4 to 0.6 eV too large, while wide-gap BN's ionisation energy was 1.5 eV too small. Those tests were all without HSE06."}, "notes": ["The layer's other figures leave out spin–orbit coupling.", "The shortest contact between the crystal's layers is I–I.", "The layer was relaxed with about 14 Å of vacuum between its images, keeping its symmetry, and wasn't tested for distortions or unstable vibrations. Its cell is converged to about 0.3% by its stress, with any steps made between relaxations in fixed cells.", "The space group and the ground state are the bulk crystal's, as are the sizes of the errors in the later notes, though their warnings about the method hold for the layer too.", "The remaining notes are on the crystal's structure and ground state.", "Without spin–orbit coupling, the gap in r²SCAN+rVV10 of a compound of Pb, Bi or Po can be far wider than the real one, as it is in PbTe and Bi₂Te₃.", "With spin–orbit coupling a gap in r²SCAN+rVV10 is usually too narrow, so it needn't be nearer the real one than the gap without."], "caution": "Some of these results are doubtful; see the notes after them.", "structure": {"free_layer": {"layer_group_in_its_standard_setting": "p-3m1", "cell": {"a": 4.444, "b": 4.444, "gamma": 120.0}, "columns": ["element", "x", "y", "height_Å"], "atoms": [["Pb", 0.6667, 0.3333, -1.723], ["Pb", 0.3333, 0.6667, 1.723], ["Se", 0.0, 0.0, 0.0], ["I", 0.3333, 0.6667, -3.675], ["I", 0.6667, 0.3333, 3.675]], "relaxed_in": "r²SCAN+rVV10"}, "bulk_crystal": {"cell": {"a": 4.444, "c": 31.991}, "sites": [["Pb", "6c", 0, 0, 0.3872], ["Se", "3a", 0, 0, 0], ["I", "6c", 0, 0, 0.2185]], "relaxed_in": "r²SCAN+rVV10", "starting_structure": "a calculated one, made by putting other elements into a structure from the Materials Project or the Crystallography Open Database and relaxing it with the learned potential PET-OMat"}}, "values": {"exfoliation_energy_meV_per_Å2": 12.9, "exfoliation_energy_meV_per_atom": 44, "layer_band_gap_eV": 1.89, "layer_gap_is_direct": true, "layer_valence_top_at": "Γ", "layer_conduction_bottom_at": "Γ", "layer_band_gap_hse06_eV": 2.15, "layer_band_gap_with_spin_orbit_eV": 1.2, "layer_ionisation_energy_eV": 6.17, "layer_electron_affinity_eV": 4.28, "layer_magnetic_order": "none", "layer_thickness_between_outermost_nuclei_Å": 7.35, "layer_strain_when_freed_percent": 0.0, "layer_spacing_in_the_crystal_Å": 10.66, "shortest_contact_between_layers_Å": 4.19}, "ground_state": {"method": "r²SCAN+rVV10", "program": "dft", "energy_above_hull_meV_per_atom": 8, "magnetic_order": "none"}, "notes_on_the_results": {"notes": ["Where the edges lie is less sure than the gap, since other valleys may come close.", "In HSE06, by the DFT code, at the same positions and without spin–orbit coupling, the layer's gap is 2.15 eV, direct or nearly so. The crystal's gap in HSE06 is 1.86 eV.", "In the DFT code's r²SCAN+rVV10, the layer's gap is 1.20 eV with spin–orbit coupling and 1.89 eV without."]}, "run_times": {"this_property": ["r²SCAN+rVV10 single point, 5 runs (5 atoms): from 5 s to 9 s (both of those: 75 k-points) on 4 vCPUs, summing to 33 s.", "r²SCAN+rVV10 relaxation in a fixed cell (5 atoms, 25 k-points, cell with vacuum, 2 steps): 9 s on 4 vCPUs (Intel Xeon Platinum 8488C).", "r²SCAN+rVV10 single point with band energies, 4 runs (5 atoms, 25 k-points, cell with vacuum): from 8 s (bands at 20 k-points) to 28 s (bands at 50 k-points) on 4 vCPUs, summing to 77 s.", "HSE06 single point with band energies, 2 runs (5 atoms): 7 s (50 k-points, bands at 1 k-point) and 18 s (36 k-points, bands at 3 k-points, cell with vacuum) on 16 vCPUs (AMD EPYC).", "r²SCAN+rVV10 single point (5 atoms, 25 k-points, cell with vacuum): 9 s on 4 vCPUs (Intel Xeon).", "r²SCAN+rVV10+SOC single point with band energies (5 atoms, 25 k-points, bands at 8 k-points, cell with vacuum): 17 s on 4 vCPUs (Intel Xeon).", "r²SCAN+rVV10+SOC single point with band energies (5 atoms, 25 k-points, with a search for the band edges over many further k-points, cell with vacuum): 4 s on 16 vCPUs (AMD EPYC).", "Together these used 17 vCPU-minutes."]}}